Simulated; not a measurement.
{"formula": "Sc6Ga5Sb", "space_group": "Cmmm", "property": "electric field gradients and quadrupole couplings", "method": {"name": "r²SCAN", "program": "dft", "known_error": "In our tests on 74 crystals, none a known magnet or with a U, 83 quadrupole couplings lay typically 10% from the measured ones, but small ones can be far off, and in four salts with nearly degenerate d orbitals Fe's Mössbauer splittings were mostly 1.6 to 3 times too large."}, "notes": ["The gradients are for atoms at rest. Vzz is the tensor's principal value of largest size. A coupling is the size of eQVzz/h, for the isotope's tabulated quadrupole moment Q (Stone, IAEA, INDC(NDS)-0833, 2021). A site's number counts its element's sites in the structure's order.", "Spin–orbit coupling is left out, which can move the gradients at and beside Sb. In our tests it moved some heavy elements' by next to nothing, and Bi's in Bi₂Se₃ by over half.", "The gradients are those of the magnetic state, whose order, uneven filling of the orbitals or slight distortion can give a site a gradient or an asymmetry that the structure's symmetry forbids. Where it makes a site's atoms differ, the largest is given. An NQR line leaves out the hyperfine field of that order, which would split it.", "The remaining notes are on the crystal's structure and ground state.", "r²SCAN can give a metal moments that are too large, or that the real one lacks, and can choose the wrong order."], "structure": {"cell": {"a": 4.344, "b": 13.134, "c": 8.142}, "sites": [["Sc", "4k", 0, 0, 0.2407], ["Sc", "8n", 0, 0.3321, 0.2419], ["Ga", "2b", 0.5, 0, 0], ["Ga", "4i", 0, 0.1665, 0], ["Ga", "4j", 0, 0.1797, 0.5], ["Sb", "2c", 0.5, 0, 0.5]], "relaxed_in": "r²SCAN", "starting_structure": "a calculated one from the Alexandria database"}, "values": {"sites": {"Sc1": {"Vzz_1e21_V_per_m2": 0.6, "asymmetry": 0.76, "isotope": "45Sc", "quadrupole_coupling_size_MHz": 3.2, "highest_NQR_line_MHz": 0.643}, "Sc2": {"Vzz_1e21_V_per_m2": 0.88, "asymmetry": 0.08, "isotope": "45Sc", "quadrupole_coupling_size_MHz": 4.68, "highest_NQR_line_MHz": 1.0}, "Ga1": {"Vzz_1e21_V_per_m2": -9.44, "asymmetry": 0.11, "isotope": "69Ga", "quadrupole_coupling_size_MHz": 39.0, "highest_NQR_line_MHz": 19.6}, "Ga2": {"Vzz_1e21_V_per_m2": -8.92, "asymmetry": 0.03, "isotope": "69Ga", "quadrupole_coupling_size_MHz": 36.9, "highest_NQR_line_MHz": 18.4}, "Ga3": {"Vzz_1e21_V_per_m2": -9.82, "asymmetry": 0.23, "isotope": "69Ga", "quadrupole_coupling_size_MHz": 40.6, "highest_NQR_line_MHz": 20.5}, "Sb": {"Vzz_1e21_V_per_m2": -14.8, "asymmetry": 0.24, "Vzz_axis": "along c", "isotope": "121Sb", "quadrupole_coupling_size_MHz": 194, "highest_NQR_line_MHz": 57.6}}}, "ground_state": {"method": "r²SCAN", "program": "dft", "energy_above_hull_meV_per_atom": 131, "magnetic_order": "antiferromagnetic"}, "notes_on_the_results": {"notes": ["By Löwdin's projections, Sb's p orbital along the axis of Vzz holds 1.34 electrons, and the two across it 1.17 each on average. These counts move charge from anions to cations, so they compare only between sites with like neighbours, and to about 0.03 electron. In our tests an imbalance of under 0.2 electron followed the gradient poorly.", "At Sc1, Sc2, Ga1, Ga2 and Ga3, a coarser mesh of k-points may change the gradient by up to a quarter, or by 0.04 × 10²¹ V/m² where it is small."]}, "run_times": {"this_property": ["r²SCAN single point with electric field gradients, 2 runs (12 atoms, spin-polarised): 53 s (400 k-points) and 1.9 min (864 k-points) on 16 vCPUs (AMD EPYC).", "r²SCAN single point (12 atoms, 400 k-points, spin-polarised): 72 s on 16 vCPUs (AMD EPYC).", "Together these used 64 vCPU-minutes."]}}